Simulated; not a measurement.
{"formula": "Ca2LaPaN4", "space_group": "P2/m", "property": "spin–orbit splittings at the band edges", "method": {"name": "r²SCAN with spin–orbit coupling", "program": "dft", "known_error": "In our tests on 11 semiconductors with no atom heavier than tellurium, r²SCAN's split-off energies were typically 5% under the measured ones (in Carrier and Wei, arXiv:cond-mat/0403409), while its gaps are usually too narrow, and its spin splittings have had only one test against measurement (Sakano et al., arXiv:1205.3005)."}, "notes": ["The bands, and so the gap, were made self-consistent with spin–orbit coupling, with no atom moved.", "The crystal has an inversion, which with time reversal keeps every level twofold, so no band's spins are split.", "The remaining notes are on the crystal's structure and ground state.", "Few compounds of Pa have been made, so a missing competing phase is likelier than usual.", "The gap in r²SCAN is typically 20 to 30% too narrow, by our tests.", "With spin–orbit coupling a gap in r²SCAN is usually too narrow, so it needn't be nearer the real one than the gap without."], "values": {"r²SCAN_gap_without_the_coupling_eV": 1.48, "r²SCAN_gap_with_the_coupling_eV": 1.29, "valence_top_at": "Γ", "conduction_bottom_at": "Γ", "valence_spin_splitting_meV": 0, "valence_spin_splitting_coefficient_α_eV_Å": 0, "conduction_spin_splitting_meV": 0, "conduction_spin_splitting_coefficient_α_eV_Å": 0}, "structure": {"cell": {"a": 6.102, "b": 3.615, "c": 6.298, "beta": 110.22}, "sites": [["Ca", "1a", 0, 0, 0], ["Ca", "1f", 0, 0.5, 0.5], ["La", "1e", 0.5, 0.5, 0], ["Pa", "1g", 0.5, 0, 0.5], ["N", "2m", 0.2819, 0, 0.7235], ["N", "2n", 0.2745, 0.5, 0.274]], "relaxed_in": "r²SCAN", "starting_structure": "a calculated one from the Alexandria database"}, "ground_state": {"method": "r²SCAN", "program": "dft", "energy_above_hull_meV_per_atom": 53, "magnetic_order": "none"}, "notes_on_the_results": {"notes": ["Without the coupling, neither edge is a threefold level that lies clear of the other bands, so no split-off energy is given."]}, "run_times": {"this_property": ["r²SCAN+SOC single point with band energies (8 atoms, 80 k-points, with a search for the band edges over many further k-points): 8 s on 16 vCPUs (Intel Xeon)."]}}